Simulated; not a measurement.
{"formula": "Y3Au3Bi4", "space_group": "I-43d", "property": "lattice thermal conductivity", "of": {"temperature_K": 600}, "method": {"name": "the phonons' Boltzmann equation with three-phonon, four-phonon and isotope scattering, and wave-like tunnelling between branches, on forces from r²SCAN+rVV10", "program": "The DFT code, phono3py 4.13 and FourPhonon 1.3, with our own scripts for the force constants", "known_error": "In our test of r²SCAN near 300 K on 7 crystals with such strongly damped phonons, it was typically a factor of 1.4 from the measured value, and mostly too low."}, "notes": ["The crystal is taken as perfectly ordered, and any mixing of its elements on one kind of site, as in a solid solution, would usually lower the conductivity, and greatly if their masses differ widely.", "The conductivity is a mean over directions, for the perfect lattice as it is at 0 K, whether or not that survives to this temperature.", "The force constants were fitted to the forces in 50 randomly displaced supercells, with Born charges found by perturbation theory with r²SCAN.", "The strongest bonds set the cubic forces' share, which says little of a loosely held atom.", "The carriers' medians are weighted by the heat that each mode carries, and that of the free path needn't be the product of the other two. These medians follow whichever modes still carry the heat, so more scattering can raise them.", "Branches are counted from the lowest at each wavevector.", "The phonons' mesh has 343 wavevectors, and a listed mode's share of the heat is that of all its equivalent wavevectors together. The modes nearest Γ also stand for the longer waves that the mesh misses, so their shares, and those of the lowest frequencies, depend on the mesh.", "Tunnelling between branches is in the conductivity, and is left out of the shares of the heat and of the medians.", "Wavevectors q are in the reciprocal axes of the conventional cell.", "The vibrations are calculated without spin–orbit coupling, which can shift them with such heavy atoms.", "The remaining notes are on the crystal's structure and ground state.", "Without spin–orbit coupling, the gap in r²SCAN+rVV10 of a compound of Pb, Bi or Po can be far wider than the real one, as it is in PbTe and Bi₂Te₃.", "With spin–orbit coupling a gap in r²SCAN+rVV10 is usually too narrow, so it needn't be nearer the real one than the gap without."], "caution": "Some of these results are doubtful; see the notes after them.", "structure": {"cell": {"a": 10.061}, "sites": [["Y", "12a", 0.375, 0, 0.25], ["Au", "12b", 0.875, 0, 0.25], ["Bi", "16c", 0.0904, 0.0904, 0.0904]], "relaxed_in": "r²SCAN+rVV10", "starting_structure": "a calculated one from the Alexandria database"}, "values": {"conductivity_W_per_m_K": 0.66, "isotopically_pure_conductivity_W_per_m_K": 0.66, "conductivity_in_100_nm_grains_W_per_m_K": 0.52, "frequency_below_which_heat_is_carried_in_100_nm_grains_cm-1": {"50%": 26, "90%": 59}, "percent_of_heat_by_the_lowest_three_branches_in_100_nm_grains": 82, "lattice_thermal_diffusivity_mm2_per_s": 0.41, "isochoric_heat_capacity_MJ_per_m3_K": 1.62, "heat_carriers": {"median_free_path_nm": 25, "median_speed_km_per_s": 1.7, "median_lifetime_ps": 14, "percent_of_heat_capacity_that_carries_half_the_heat": 0.32}, "frequency_below_which_heat_is_carried_cm-1": {"50%": 23, "90%": 51}, "percent_of_heat_by_frequency_cm-1": {"0 to 20": 26, "20 to 30": 40, "30 to 40": 19, "40 to 50": 4, "50 to 60": 3, "60 to 70": 0, "70 to 80": 1, "80 to 90": 1, "over 90": 5}, "percent_of_heat_by_branch": {"1": 33, "2": 25, "3": 28, "4": 1, "5": 0, "6": 1, "7 to 60": 12}, "modes_that_carry_the_most_heat": [{"branch": 3, "at": "q = (1/7, 1/7, 0)", "equivalent_wavevectors": 12, "frequency_cm-1": 23, "speed_km_per_s": 3.3, "lifetime_ps": 16, "percent_of_heat": 17.0}, {"branch": 1, "at": "q = (1/7, 1/7, 0)", "equivalent_wavevectors": 12, "frequency_cm-1": 12, "speed_km_per_s": 1.7, "lifetime_ps": 46, "percent_of_heat": 13.1}, {"branch": 2, "at": "q = (1/7, 1/7, 0)", "equivalent_wavevectors": 12, "frequency_cm-1": 13, "speed_km_per_s": 1.9, "lifetime_ps": 30, "percent_of_heat": 9.8}, {"branch": 1, "at": "q = (2/7, 1/7, 1/7)", "equivalent_wavevectors": 24, "frequency_cm-1": 21, "speed_km_per_s": 1.6, "lifetime_ps": 17, "percent_of_heat": 6.1}, {"branch": 3, "at": "q = (2/7, 0, 0)", "equivalent_wavevectors": 6, "frequency_cm-1": 31, "speed_km_per_s": 3.1, "lifetime_ps": 13, "percent_of_heat": 5.0}, {"branch": 3, "at": "q = (2/7, 1/7, 1/7)", "equivalent_wavevectors": 24, "frequency_cm-1": 38, "speed_km_per_s": 2.5, "lifetime_ps": 5.5, "percent_of_heat": 4.9}, {"branch": 2, "at": "q = (2/7, 1/7, 1/7)", "equivalent_wavevectors": 24, "frequency_cm-1": 21, "speed_km_per_s": 1.6, "lifetime_ps": 12, "percent_of_heat": 4.2}, {"branch": 1, "at": "q = (3/7, 2/7, 1/7)", "equivalent_wavevectors": 48, "frequency_cm-1": 29, "speed_km_per_s": 1.3, "lifetime_ps": 9.4, "percent_of_heat": 3.7}], "heat_capacity_weighted_anharmonic_linewidth_percent_of_frequency": 4.4, "cubic_forces_at_classical_thermal_displacements_percent_of_harmonic": 28, "four_phonon_percent_of_heat_carrying_phonons_scattering": 10, "tunnelling_percent_of_conductivity": 20}, "ground_state": {"method": "r²SCAN+rVV10", "program": "dft", "energy_above_hull_meV_per_atom": 0, "magnetic_order": "none"}, "notes_on_the_results": {"notes": ["The conductivity would be 9% higher without four-phonon scattering, and unchanged in the relaxation-time approximation.", "Our own correction for the longest sound waves, which phono3py's mesh samples poorly, gives 17% of the conductivity.", "The grains' walls are taken to scatter every phonon. The conductivity in grains includes 0.13 W/(m K) of tunnelling, which was calculated again with the walls' scattering added to the modes' widths.", "Tunnelling isn't calculated again for the mean values without four-phonon scattering and with one isotope of each element, but is held at 0.13 W/(m K).", "By the fitted force constants, the lowest optical mode at Γ is 43 cm⁻¹, with 59% of its kinetic energy on Au, 30% on Bi and 10% on Y; and the lowest mode of the waves that double the cell, at N, is 35 cm⁻¹, moving the atoms mostly across the wavevector, with 48% of its kinetic energy on Au, 39% on Bi and 13% on Y. Under 40 cm⁻¹ the fit can be off by tens of cm⁻¹, and can hide a weak instability. A mode can be low because its atoms are heavy, so these shares needn't show which atom is held most loosely.", "At 600 K its phonons are strongly damped. Heat then also shifts their frequencies, which is left out, and can change the value by a third or more.", "A separate calculation of its harmonic spectrum, by frozen waves, found no imaginary mode at its own wavevectors.", "The remaining notes are on the crystal's structure and ground state.", "The ground state's band edges weren't searched for again with spin–orbit coupling, so its gap with that may be too wide."]}, "run_times": {"this_property": ["Drawing of randomly displaced supercells: 1 s on 4 vCPUs (AMD EPYC).", "r²SCAN+rVV10 single point, 54 runs: from 14 s (60 atoms, 4 k-points) to 1.9 min (100 atoms, 12 k-points) on 16 vCPUs (AMD EPYC), summing to 31 min.", "r²SCAN DFPT permittivity and Born charges with their ground state (20 atoms, 5×5×5 k-mesh, further k-points of its own for the field's response): 95 s on 16 vCPUs (AMD EPYC).", "phono3py and FourPhonon, phonon Boltzmann transport with three-phonon scattering and randomly sampled four-phonon processes, after a fit of force constants to given forces (20 atoms, 343 three-phonon q-points): 1.8 min on 16 vCPUs (AMD EPYC).", "Together these used 9.1 vCPU-hours."]}}